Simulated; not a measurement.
{"formula": "TiV3W2", "space_group": "P-3m1", "property": "orbital make-up of the electronic states", "method": {"name": "r²SCAN, with Löwdin's projections of the states", "program": "our DFT code", "known_error": "In our tests on 61 crystals, our DFT code and VASP agreed within 0.05 eV on a centre and 1 point on a share nine times in ten, but another choice of orbitals often changes a share by 10 to 60% of itself, and typically moves a centre by 0.1 eV, or by 0.3 for an early metal's d and 0.7 for a metal's p."}, "notes": ["Our DFT code projects the states on free atoms' orbitals, made orthogonal by Löwdin's method, and our own script averages over energy, so counts and shares are approximate.", "A shell's centre is the mean energy of the middle 80% of its filled states, over all its element's atoms, and its marks are the means around their 10% and 90% points. Its count includes its share of the bonds, so a formally empty shell has one too.", "Energies are from the Fermi level, and states are counted down to −17 eV. A shell may have gaps between its marks, so its centre is a mean and needn't be a level. Weight in a distant band can pull a mark far out, and the centre too.", "Densities of states are of both spins, and are converged to about 5%, except beside narrow peaks and in dips. Those at the Fermi level are averaged over about 0.1 eV, so beside a steep edge they take in its tail.", "The rest of the states lies in shells that aren't named, such as most elements' outer s, or in no orbital, as between the atoms. Most metals' empty p shells aren't projected on, so their neighbours' counts and shares take in part of that weight.", "These states are calculated without spin–orbit coupling, which would split W 5d."], "values": {"filled_shells": {"Ti 3d": {"electrons_per_atom": 2.8, "centre_eV": -1.24, "lower_mark_eV": -3.2, "upper_mark_eV": -0.4}, "V 3d": {"electrons_per_atom": 4.0, "centre_eV": -1.72, "lower_mark_eV": -3.7, "upper_mark_eV": -0.5}, "W 5d": {"electrons_per_atom": 5.1, "centre_eV": -2.37, "lower_mark_eV": -4.2, "upper_mark_eV": -0.9}}, "states_at_the_fermi_level_per_eV_per_atom": 0.52, "mean_states_per_eV_per_atom_in_ranges_from_the_fermi_level": {"−1.5 to 0 eV": 1.27, "−0.3 to 0 eV": 0.49, "0 to 0.3 eV": 0.56, "0 to 1.5 eV": 1.04}, "shares_at_the_fermi_level_percent": {"V 3d": 61, "W 5d": 16, "Ti 3d": 11, "the rest": 11}, "states_at_the_fermi_level_per_eV_per_atom_of_its_element": {"Ti 3d": 0.35, "V 3d": 0.64, "W 5d": 0.25}}, "structure": {"cell": {"a": 5.074, "c": 8.033}, "sites": [["Ti", "2d", "1/3", "2/3", 0.0646], ["V", "6i", 0.1722, 0.8278, 0.7468], ["W", "1a", 0, 0, 0], ["W", "1b", 0, 0, 0.5], ["W", "2d", "1/3", "2/3", 0.441]], "relaxed_in": "r²SCAN", "starting_structure": "a calculated one from the Alexandria database"}, "ground_state": {"method": "r²SCAN", "program": "our DFT code", "energy_above_hull_meV_per_atom": 68, "magnetic_order": "none"}, "notes_on_the_results": {"notes": ["Within 1.5 eV of the Fermi level the density of states, per eV and atom and averaged over about 0.1 eV, is highest (1.74) at −1.45 eV. It stays above half of that from −2.53 to −0.33 eV, which reaches beyond those 1.5 eV. Within 1.5 eV of the Fermi level it is lowest (0.47) at −0.10 eV."]}, "run_times": {"this_property": ["Our DFT code, r²SCAN single point with density of states (12 atoms, 320 k-points, 1,800-point k-mesh for the density of states): 39 s on 16 vCPUs (Intel Xeon)."]}}